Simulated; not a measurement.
{"formula": "Mg2TiO4", "space_group": "Fd-3m", "property": "orbital make-up of the electronic states", "method": {"name": "r²SCAN, with Löwdin's projections of the states", "program": "our DFT code", "known_error": "In our tests on 61 crystals, our DFT code and VASP agreed within 0.05 eV on a centre and 1 point on a share nine times in ten, but another choice of orbitals often changes a share by 10 to 60% of itself, and typically moves a centre by 0.1 eV, or by 0.3 for an early metal's d and 0.7 for a metal's p."}, "notes": ["Our DFT code projects the states on free atoms' orbitals, made orthogonal by Löwdin's method, and our own script averages over energy, so counts and shares are approximate.", "A shell's centre is the mean energy of the middle 80% of its filled states, over all its element's atoms, and its marks are the means around their 10% and 90% points. Its count includes its share of the bonds, so a formally empty shell has one too.", "What a shell has below the lowest energy that is counted, as in the 2s bands of N, O and F, is left out, so its count can be short.", "Energies are from the valence-band top, and states are counted down to −12 eV. A shell may have gaps between its marks, so its centre is a mean and needn't be a level. Weight in a distant band can pull a mark far out, and the centre too.", "The shares of the highest filled and the lowest empty state are means over any states that are degenerate with them. Those within 0.3 eV can differ, since a flatter band nearby can outweigh that state.", "The rest of the states lies in shells that aren't named, such as most elements' outer s, or in no orbital, as between the atoms. Most metals' empty p shells aren't projected on, so their neighbours' counts and shares take in part of that weight.", "The remaining notes are on the crystal's structure and ground state.", "In a wide-gap oxide of Ti, V, Nb, Ta, Mo or W, the gap in r²SCAN is typically 0 to 15% below the measured edge of absorption, by our tests."], "values": {"filled_shells": {"Ti 3d": {"electrons_per_atom": 2.0, "centre_eV": -2.27, "lower_mark_eV": -3.5, "upper_mark_eV": -0.9}, "O 2p": {"electrons_per_atom": 5.2, "centre_eV": -1.6, "lower_mark_eV": -3.4, "upper_mark_eV": -0.2}}, "shares_within_0.3_eV_of_the_valence_band_top_percent": {"O 2p": 96, "Ti 3d": 2, "the rest": 2}, "shares_within_0.3_eV_of_the_conduction_band_bottom_percent": {"Ti 3d": 80, "O 2p": 16, "the rest": 4}, "shares_of_the_highest_filled_state_percent": {"O 2p": 98, "the rest": 2}, "shares_of_the_lowest_empty_state_percent": {"Ti 3d": 80, "O 2p": 17, "the rest": 2}}, "structure": {"origin_choice": 2, "cell": {"a": 8.378}, "sites": [["Mg", "16c", 0, 0, 0], ["Ti", "8b", 0.375, 0.375, 0.375], ["O", "32e", 0.2482, 0.2482, 0.2482]], "relaxed_in": "r²SCAN", "starting_structure": "a calculated one from the Open Quantum Materials Database"}, "ground_state": {"method": "r²SCAN", "program": "our DFT code", "energy_above_hull_meV_per_atom": 0, "magnetic_order": "none"}, "run_times": {"this_property": ["Our DFT code, r²SCAN single point with density of states (14 atoms, 5×5×5 k-mesh, 12×12×12 k-mesh for the density of states): 5 s on 16 vCPUs (AMD EPYC)."]}}